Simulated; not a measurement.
{"formula": "Ca3(BO3)2", "space_group": "R-3c", "property": "band gap", "method": {"name": "HSE06, without phonons or spin–orbit coupling, but for the values that name the coupling", "program": "dft"}, "notes": ["HSE06's band edges were sought on its k-mesh, at points where the ground state's bands lie at or near their edges, and where its own levels pointed to a narrower gap. So a place that symmetry doesn't fix is usually taken from those bands, and is only rough.", "Coordinates of k are in the reciprocal axes of the conventional cell."], "caution": "The crystal's structure or ground state is in some doubt; see the notes after the results.", "structure": {"cell": {"a": 8.624, "c": 11.775}, "sites": [["Ca", "18e", 0.3586, 0, 0.25], ["B", "12c", 0, 0, 0.1175], ["O", "36f", 0.0131, 0.1663, 0.3849]], "relaxed_in": "r²SCAN", "starting_structure": "a measured one from the Crystallography Open Database"}, "values": {"band_gap_eV": 6.75, "gap_type": "indirect, but nearly direct", "valence_top_at": "near k = (0, 0, 0.75)", "conduction_bottom_at": "Γ", "least_direct_gap_eV": 6.77, "least_direct_gap_at": "Γ", "band_gap_with_spin_orbit_eV": 6.75}, "ground_state": {"method": "r²SCAN", "program": "dft", "energy_above_hull_meV_per_atom": 0, "band_gap_eV": 5.67, "magnetic_order": "none"}, "notes_on_the_results": {"notes": ["Spin–orbit coupling doesn't change the gap in r²SCAN on this structure, and so is taken not to change HSE06's.", "The remaining notes are on the crystal's structure and ground state.", "Learned potentials relaxed some other structures of this formula and put them higher, and DFT didn't calculate them, so one may still be lower."], "on_the_method": {"known_error": "In our tests on 19 crystals other than halides to which it gave over 6 eV, HSE06 missed the measured gap, mostly an edge of absorption, by 0.65 eV on average, and was usually too narrow."}}, "run_times": {"this_property": ["HSE06 single point with band energies (22 atoms, 3×3×3 k-mesh, bands at 1 k-point): 20 s on 16 vCPUs (AMD EPYC).", "r²SCAN+SOC single point with band energies (22 atoms, 50 k-points, with a search for the band edges): 2.2 min on 16 vCPUs (AMD EPYC).", "Together these used 41 vCPU-minutes.", "Of these, the runs added for a study of the band edges with spin–orbit coupling used 36 vCPU-minutes."]}}